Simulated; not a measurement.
{"formula": "AcNiOsO6", "space_group": "P312", "property": "Mössbauer parameters", "of": {"nucleus": "189Os"}, "method": {"name": "r²SCAN", "program": "dft", "known_error": "These runs use the DFT code's usual PAW data, as the ground state did."}, "notes": ["The parameters are for atoms at rest. Velocities are for the γ ray of 36.2 keV. They are calculated without the U, on the structure and in the magnetic order that r²SCAN+U gave. The coupling is eQVzz, for the ground level's tabulated quadrupole moment Q of +860 mb (Stone, IAEA, INDC(NDS)-0833, 2021).", "The hyperfine field rests on the calculated magnetic order, leaves out its orbital and dipolar parts, which can be as large, and isn't given as a value. It has hardly been tested at this nucleus, and may be several times off.", "The isomer shift is against a source of ¹⁸⁹Ir, from the density at the nucleus by a straight line that is fitted to the measured shifts of 5 sites. So few sites, none of them in an alloy, make the known error itself unsure, and three of them are complex ions, which we calculated in salts of our own choice. We haven't compared this nucleus's calculated couplings with measured ones.", "Spin–orbit coupling is left out, which can move the gradients at and beside Os. In our tests it moved some heavy elements' by next to nothing, and Bi's in Bi₂Se₃ by over half.", "The gradients are those of the magnetic state, whose order, uneven filling of the orbitals or slight distortion can give a site a gradient or an asymmetry that the structure's symmetry forbids.", "The gradient at Os depends on how its open d shell is filled, which spin–orbit coupling, left out here, can change. In our tests on four salts of Fe with nearly degenerate d orbitals, the splittings were mostly 1.6 to 3 times too large.", "The remaining notes are on the crystal's structure and ground state.", "The ground state's two gaps alone don't show whether spin–orbit coupling has inverted the bands.", "With spin–orbit coupling a gap in r²SCAN+U is usually too narrow, unless the bands are inverted, so it needn't be nearer the real one than the gap without.", "The magnetic orders were compared without spin–orbit coupling, which is strong on Os, and can change which is lowest.", "r²SCAN+U can choose the wrong magnetic order, or give one to a crystal that really has none."], "caution": "The crystal's structure or ground state is in some doubt; see the notes after the results.", "structure": {"cell": {"a": 5.232, "c": 5.226}, "sites": [["Ni", "1a", 0, 0, 0], ["Ac", "1d", "1/3", "2/3", 0.5], ["Os", "1e", "2/3", "1/3", 0], ["O", "6l", 0.3531, 0.0595, 0.7946]], "relaxed_in": "r²SCAN+U (U = 2.4 eV on Ni)", "starting_structure": "a calculated one from the Alexandria database"}, "values": {"sites": {"Os": {"isomer_shift_mm_per_s": -1.68, "quadrupole_coupling_mm_per_s": -21.28, "Vzz_1e21_V_per_m2": -29.9, "asymmetry": 0, "Vzz_axis": "along c", "contact_hyperfine_field_T": null}}}, "ground_state": {"method": "r²SCAN+U", "program": "dft", "energy_above_hull_meV_per_atom": 24, "magnetic_order": "antiferromagnetic"}, "notes_on_the_results": {"notes": ["At Os the calculation gives a contact hyperfine field of size 31.4 T.", "By Löwdin's projections in the DFT code, Os's d orbitals hold 5.49 electrons, and dxy + dx²−y² − (dxz + dyz)/2 − dz² is −0.28, with z along the axis of Vzz. These counts move charge from anions to cations, so they compare only between sites with like neighbours, and to about 0.03 electron. A positive imbalance makes Vzz more positive, but uneven p orbitals, which aren't counted, often outweigh it.", "The remaining notes are on the crystal's structure and ground state.", "The electrons with a U may settle in several states, and this is the lowest that a search found in this cell.", "The crystal has moments on Os, which has no U, and in our tests on such compounds so narrow a gap in r²SCAN+U was typically a seventh of HSE06's."]}, "run_times": {"this_property": ["r²SCAN single point with electric field gradients (18 atoms, 196 k-points, spin-polarised): 84 s on 4 vCPUs (Intel Xeon).", "r²SCAN single point (18 atoms, 48 k-points, spin-polarised): 74 s on 4 vCPUs (Intel Xeon).", "r²SCAN single point, 2 runs (18 atoms, 196 k-points, spin-polarised): 46 to 60 s each on 16 vCPUs (Intel Xeon).", "Together these used 39 vCPU-minutes."]}}